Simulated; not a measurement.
{"formula": "Ca3Ge", "space_group": "P2_1/m", "property": "plasma frequency and Fermi velocity", "method": {"name": "r²SCAN", "program": "The DFT code and BoltzTraP2 26.3.1", "known_error": "In our tests on 28 metals, its plasma frequencies missed the measured ones by 13% in the median and were mostly too high, most of all in the magnets Fe and FeSn, at 1.7 and 2.6 times the measured."}, "notes": ["BoltzTraP2 interpolated the bands from 2236 irreducible k-points. The sums over the Fermi surface are at 300 K, without spin–orbit coupling. The plasma frequency is Drude's, unscreened. All electrons are taken to have one mean free path λ, which isn't calculated. Correlations that make electrons heavier are left out.", "These are the figures of the magnetic order that is given, and can change much with that order.", "The remaining notes are on the crystal's structure and ground state.", "r²SCAN can give a metal moments that are too large, or that the real one lacks, and can choose the wrong order."], "caution": "Some of these results are doubtful; see the notes after them.", "values": {"plasma_frequency_eV": 0.39, "rms_fermi_velocity_1e5_m_per_s": 2.13, "resistivity_times_mean_free_path_1e-16_ohm_m2": 773, "lowest_plasma_frequency_eV": 0.2, "highest_plasma_frequency_eV": 0.56, "resistivity_times_mean_free_path_along_best_axis_1e-16_ohm_m2": 438, "resistivity_times_mean_free_path_along_worst_axis_1e-16_ohm_m2": null}, "structure": {"cell": {"a": 7.638, "b": 4.438, "c": 8.027, "beta": 102.49}, "sites": [["Ca", "2e", 0.0948, 0.25, 0.373], ["Ca", "2e", 0.5985, 0.25, 0.3187], ["Ca", "2e", 0.7881, 0.25, 0.9495], ["Ge", "2e", 0.1596, 0.25, 0.7837]], "relaxed_in": "r²SCAN", "starting_structure": "a calculated one from the Alexandria database"}, "ground_state": {"method": "r²SCAN", "program": "dft", "energy_above_hull_meV_per_atom": null, "magnetic_order": "antiferromagnetic", "kind_of_order_is_decided_in_this_method": false}, "notes_on_the_results": {"notes": ["The plasma frequency is 0.56 eV at 13° from the normal to the bc plane, 0.33 at 13° from c and 0.20 along b, with a root mean square of 0.39. On their own k-mesh, these sums have 0.043 states per eV and atom at the Fermi level.", "The resistivity times λ is 438 × 10⁻¹⁶ Ω m² at 10° from the normal to the bc plane, 900 at 10° from c and 2000 along b, with a harmonic mean of 773. A product of over 999 isn't given as a value, since it is only rough, and the k-mesh's noise can make it far too low.", "In this method it has few carriers, whose number rests on a slight overlap of the bands, so these figures are only rough.", "The remaining notes are on the crystal's structure and ground state.", "The magnetic order is undecided, since the lowest states are too close to rank with confidence. The spin density's absolute value adds up to 0.88 μB per formula unit, and the moments within atomic spheres, without their signs, to 0.06. Before it's relaxed, this state lies 13.2 meV per atom below the one without spin. Another pattern of the spins is too close in energy to rank, so the pattern is in doubt, and with it the bands near the Fermi level. DFT often gives a crystal a spread spin that the real one lacks, so that spin, and any gap that it opens, may not be real.", "The lowest ferrimagnetic state lies 0.7 meV per atom above this one, with the full k-points and before either is relaxed.", "The energy above the hull has no value, since the competing phases weren't searched for spins that no one atom holds, which could lower them too. The crystal's state without spin lies at least 107 meV per atom above the hull, by our list of measured and predicted phases in the same method, and perhaps much more."]}, "run_times": {"this_property": ["r²SCAN single point with band energies (16 atoms, 192 k-points, bands at 46 k-points, spin-polarised): 8.1 min on 4 vCPUs (Intel Xeon).", "r²SCAN single point with band energies, 10 runs (16 atoms, 192 k-points, spin-polarised): from 2.8 min to 6.6 min (both of those: bands at 745 k-points) on 16 vCPUs (Intel Xeon), summing to 46 min.", "BoltzTraP2, band interpolation and Boltzmann transport, 5 runs (16 atoms, 12 bands): from 4 s (124 irreducible k-points) to 38 s (2,236 irreducible k-points) on 4 vCPUs (AMD EPYC), summing to 58 s.", "Together these used 13 vCPU-hours."]}}